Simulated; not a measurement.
{"formula": "HfIrPd2", "space_group": "P4/mmm", "property": "Mössbauer parameters", "of": {"nucleus": "193Ir"}, "method": {"name": "r²SCAN", "program": "dft", "known_error": "These runs use's own PAW data, which differ from the ground state's."}, "notes": ["Spin–orbit coupling is left out, which can move the gradients at and beside Hf and Ir. In our tests it moved some heavy elements' by next to nothing, and Bi's in Bi₂Se₃ by over half."], "structure": {"cell": {"a": 3.928, "c": 4.046}, "sites": [["Hf", "1a", 0, 0, 0], ["Ir", "1c", 0.5, 0.5, 0], ["Pd", "2e", 0, 0.5, 0.5]], "relaxed_in": "r²SCAN", "starting_structure": "a calculated one from the Alexandria database"}, "values": {"sites": {"Ir": {"isomer_shift_mm_per_s": 0.39, "quadrupole_splitting_mm_per_s": -1.58, "Vzz_1e21_V_per_m2": -10.3, "asymmetry": 0, "Vzz_axis": "along c"}}}, "ground_state": {"method": "r²SCAN", "program": "dft", "energy_above_hull_meV_per_atom": 81, "magnetic_order": "none"}, "notes_on_the_results": {"notes": ["The parameters are for atoms at rest. Velocities are for the γ ray of 73 keV. The splitting has the sign of eQVzz, for the ground level's tabulated quadrupole moment Q of +751 mb (Stone, IAEA, INDC(NDS)-0833, 2021).", "By Löwdin's projections in the DFT code, Ir's d orbitals hold 8.08 electrons, and dxy + dx²−y² − (dxz + dyz)/2 − dz² is +0.06, with z along the axis of Vzz. These counts move charge from anions to cations, so they compare only between sites with like neighbours, and to about 0.03 electron. A positive imbalance makes Vzz more positive, but uneven p orbitals, which aren't counted, often outweigh it.", "The isomer shift is against Ir metal, from the density at the nucleus by a straight line that is fitted to the measured shifts of 7 sites. So few sites make the known error itself unsure, and five of them are complex ions, which we calculated in salts of our own choice."]}, "run_times": {"this_property": ["r²SCAN single point with electric field gradients (4 atoms, 15,876 k-points): 1.8 min on 4 vCPUs (Intel Xeon).", "r²SCAN single point with electric field gradients on a coarser k-mesh as a check (4 atoms, 6,300 k-points): 34 s on 4 vCPUs (Intel Xeon).", "r²SCAN single point (4 atoms, 3,168 k-points): 18 s on 4 vCPUs (AMD EPYC).", "Together these used 11 vCPU-minutes."]}}